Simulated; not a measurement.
{"formula": "Ba2SrY2Cu2PtO10", "space_group": "C2/m", "property": "lattice thermal conductivity", "of": {"temperature_K": 600}, "method": {"name": "the phonons' Boltzmann equation with three-phonon, four-phonon and isotope scattering but none by spins, and wave-like tunnelling between branches, on forces from r²SCAN", "program": "The DFT code, phono3py 4.13 and FourPhonon 1.3, with our own scripts for the force constants", "known_error": "In our test of r²SCAN near 300 K on 7 crystals with such strongly damped phonons, it was typically a factor of 1.4 from the measured value, and mostly too low. None of those was a metal or a magnet, or held hydrogen."}, "notes": ["The crystal is taken as perfectly ordered, and any mixing of its elements on one kind of site, as in a solid solution, would usually lower the conductivity, and greatly if their masses differ widely.", "The conductivity is a mean over directions, for the perfect lattice as it is at 0 K, whether or not that survives to this temperature.", "The force constants were fitted to the forces in 78 randomly displaced supercells, with Born charges found by perturbation theory with PBEsol+U, on the crystal as relaxed in that, with a U of 7 eV on Cu.", "The forces are those of the antiferromagnetic state that was calculated, at 0 K. Heat that the spins carry is left out, and so is their scattering of phonons. That scattering would lower the lattice's part, above all where the spins are disordered. In our test at 300 K, MnF₂, MnO and MnTe, and NiO and Fe₂O₃ with a U, came out at 0.7 to 1.4 times their measured conductivities, but Cr₂O₃ at 3.4 times.", "The strongest bonds set the cubic forces' share, which says little of a loosely held atom.", "The carriers' medians are weighted by the heat that each mode carries, and that of the free path needn't be the product of the other two. These medians follow whichever modes still carry the heat, so more scattering can raise them.", "Branches are counted from the lowest at each wavevector.", "The phonons' mesh has 378 wavevectors, and a listed mode's share of the heat is that of all its equivalent wavevectors together. The modes nearest Γ also stand for the longer waves that the mesh misses, so their shares, and those of the lowest frequencies, depend on the mesh.", "Tunnelling between branches is in the conductivity, and is left out of the shares of the heat and of the medians.", "The heat capacity and the diffusivity too are the vibrations' alone.", "Wavevectors q are in the reciprocal axes of the conventional cell.", "The values leave out spin–orbit coupling.", "The remaining notes are on the crystal's structure and ground state.", "r²SCAN can choose the wrong magnetic order, or give one to a crystal that really has none."], "caution": "Some of these results are doubtful; see the notes after them.", "values": {"conductivity_W_per_m_K": 2.1, "conductivity_by_axis_W_per_m_K": {"a": 2.1, "b": 2.4, "c": 2.0}, "principal_conductivities_W_per_m_K": [1.6, 2.3, 2.4], "isotopically_pure_conductivity_W_per_m_K": 2.1, "conductivity_in_100_nm_grains_W_per_m_K": 1.8, "conductivity_by_axis_within_one_100_nm_grain_W_per_m_K": {"a": 1.8, "b": 2.1, "c": 1.7}, "frequency_below_which_heat_is_carried_in_100_nm_grains_cm-1": {"50%": 72, "90%": 353}, "percent_of_heat_by_the_lowest_three_branches_in_100_nm_grains": 51, "lattice_thermal_diffusivity_mm2_per_s": 0.75, "isochoric_heat_capacity_MJ_per_m3_K": 2.8, "heat_carriers": {"median_free_path_nm": 8.8, "median_speed_km_per_s": 2.4, "median_lifetime_ps": 3.8, "percent_of_heat_capacity_that_carries_half_the_heat": 0.79}, "frequency_below_which_heat_is_carried_cm-1": {"50%": 55, "90%": 308}, "percent_of_heat_by_frequency_cm-1": {"0 to 50": 45, "50 to 100": 25, "100 to 150": 11, "150 to 200": 5, "200 to 250": 2, "250 to 300": 2, "300 to 350": 2, "350 to 400": 1, "400 to 450": 2, "450 to 500": 1, "over 500": 5}, "percent_of_heat_by_branch": {"1": 17, "2": 26, "3": 17, "4": 4, "5": 4, "6": 2, "7 to 54": 30}, "modes_that_carry_the_most_heat": [{"branch": 3, "at": "q = (0, 1/9, 0)", "equivalent_wavevectors": 2, "frequency_cm-1": 37, "speed_km_per_s": 5.5, "lifetime_ps": 14, "percent_of_heat": 3.6}, {"branch": 2, "at": "q = (0, 0, 1/7)", "equivalent_wavevectors": 2, "frequency_cm-1": 20, "speed_km_per_s": 3.3, "lifetime_ps": 35, "percent_of_heat": 3.4}, {"branch": 1, "at": "q = (0, 1/9, 1/7)", "equivalent_wavevectors": 4, "frequency_cm-1": 26, "speed_km_per_s": 3.3, "lifetime_ps": 17, "percent_of_heat": 2.9}, {"branch": 2, "at": "q = (0, 1/9, 1/7)", "equivalent_wavevectors": 4, "frequency_cm-1": 28, "speed_km_per_s": 2.9, "lifetime_ps": 20, "percent_of_heat": 2.6}, {"branch": 2, "at": "q = (1/3, 1/9, −1/7)", "equivalent_wavevectors": 4, "frequency_cm-1": 39, "speed_km_per_s": 3.6, "lifetime_ps": 11, "percent_of_heat": 2.6}, {"branch": 3, "at": "q = (0, 0, 1/7)", "equivalent_wavevectors": 2, "frequency_cm-1": 31, "speed_km_per_s": 4.5, "lifetime_ps": 14, "percent_of_heat": 2.4}, {"branch": 3, "at": "q = (0, 1/9, 1/7)", "equivalent_wavevectors": 4, "frequency_cm-1": 45, "speed_km_per_s": 4.8, "lifetime_ps": 6.2, "percent_of_heat": 2.2}, {"branch": 2, "at": "q = (1/3, 1/9, 0)", "equivalent_wavevectors": 4, "frequency_cm-1": 37, "speed_km_per_s": 3.2, "lifetime_ps": 10, "percent_of_heat": 2.1}], "heat_capacity_weighted_anharmonic_linewidth_percent_of_frequency": 4.6, "cubic_forces_at_classical_thermal_displacements_percent_of_harmonic": 22, "four_phonon_percent_of_heat_carrying_phonons_scattering": 13, "tunnelling_percent_of_conductivity": 26}, "structure": {"cell": {"a": 12.426, "b": 5.737, "c": 7.34, "beta": 105.43}, "sites": [["Ba", "4i", 0.1502, 0, 0.5282], ["Sr", "2a", 0, 0, 0], ["Y", "4i", 0.3099, 0, 0.1253], ["Cu", "4i", 0.4148, 0, 0.8053], ["Pt", "2d", 0, 0.5, 0.5], ["O", "4i", 0.3332, 0, 0.4518], ["O", "8j", 0.0187, 0.2754, 0.7211], ["O", "8j", 0.1755, 0.2637, 0.1205]], "relaxed_in": "r²SCAN", "starting_structure": "a calculated one from the Materials Project"}, "ground_state": {"method": "r²SCAN", "program": "dft", "energy_above_hull_meV_per_atom": 0, "magnetic_order": "antiferromagnetic"}, "notes_on_the_results": {"notes": ["The direction of the lowest principal value lies 35° from the normal to a and b.", "The conductivity would be 14% higher without four-phonon scattering, and unchanged in the relaxation-time approximation.", "Our own correction for the longest sound waves, which phono3py's mesh samples poorly, gives 10% of the conductivity.", "The grains' walls are taken to scatter every phonon. The conductivity in grains includes 0.55 W/(m K) of tunnelling, which was calculated again with the walls' scattering added to the modes' widths. The values by axis within one grain include tunnelling.", "Tunnelling isn't calculated again for the mean values without four-phonon scattering and with one isotope of each element, but is held at 0.55 W/(m K).", "By the fitted force constants, the lowest optical mode at Γ is 66 cm⁻¹, moving the atoms mostly along c, with 100% of its kinetic energy on Ba; and the lowest mode of the waves that double the cell, at the zone-boundary point q = (1, 0, 0), is 50 cm⁻¹, moving the atoms mostly along c, with 77% of its kinetic energy on Ba and 15% on Sr. A mode can be low because its atoms are heavy, so these shares needn't show which atom is held most loosely.", "At 600 K its phonons are strongly damped. Heat then also shifts their frequencies, which is left out, and can change the value by a third or more.", "A separate calculation of its harmonic spectrum, by frozen waves, found no imaginary mode at its own wavevectors.", "The remaining notes are on the crystal's structure and ground state.", "Without a U, the gap in r²SCAN of a compound with moments on an open d shell can be several times too narrow."]}, "run_times": {"this_property": ["Drawing of randomly displaced supercells: 2 s on 4 vCPUs (AMD EPYC).", "r²SCAN single point, 82 runs (spin-polarised): from 15 s (54 atoms, 6 k-points) to 2.3 min (90 atoms, 12 k-points) on 16 vCPUs, summing to 62 min.", "PBEsol+U single point, 4 runs (18 atoms, spin-polarised): from 16 s (30 k-points, light settings) to 25 s (36 k-points) on 4 vCPUs (AMD EPYC), summing to 82 s.", "PBEsol+U single point (18 atoms, 192 k-points, spin-polarised): 29 s on 16 vCPUs (AMD EPYC).", "PBEsol+U search for the lowest filling of the orbitals, 2 runs (18 atoms, 15 k-points, spin-polarised, light settings): 15 to 24 s each on 4 vCPUs (AMD EPYC).", "PBEsol+U relaxation (18 atoms, 36 k-points, spin-polarised, 6 steps): 19 s on 16 vCPUs (AMD EPYC).", "PBEsol+U single point with band energies, 2 runs (18 atoms, 192 k-points, spin-polarised): 35 s (bands at 38 k-points) and 41 s (bands at 93 k-points) on 16 vCPUs (AMD EPYC).", "PBEsol+U DFPT permittivity and Born charges with their ground state (18 atoms, 96 k-points, further k-points of its own for the field's response, spin-polarised): 1.9 min on 16 vCPUs (Intel Xeon).", "phono3py and FourPhonon, phonon Boltzmann transport with three-phonon scattering and randomly sampled four-phonon processes, after a fit of force constants to given forces (18 atoms, 378 three-phonon q-points): 6.3 min on 16 vCPUs (AMD EPYC).", "Together these used 19 vCPU-hours."]}}